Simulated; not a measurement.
{"formula": "KMgInAs2", "space_group": "C2/m", "property": "spin–orbit splittings at the band edges", "method": {"name": "r²SCAN with spin–orbit coupling", "program": "dft", "known_error": "In our tests on 11 semiconductors with no atom heavier than tellurium, r²SCAN's split-off energies were typically 5% under the measured ones (in Carrier and Wei, arXiv:cond-mat/0403409), while its gaps are usually too narrow, and its spin splittings have had only one test against measurement (Sakano et al., arXiv:1205.3005)."}, "notes": ["The bands, and so the gap, were made self-consistent with spin–orbit coupling, with no atom moved.", "The crystal has an inversion, which with time reversal keeps every level twofold, so no band's spins are split."], "caution": "The crystal's structure or ground state is in some doubt; see the notes after the results.", "values": {"r²SCAN_gap_without_the_coupling_eV": 1.03, "r²SCAN_gap_with_the_coupling_eV": 0.96, "valence_top_at": "Γ", "conduction_bottom_at": "Γ", "valence_spin_splitting_meV": 0, "valence_spin_splitting_coefficient_α_eV_Å": 0, "conduction_spin_splitting_meV": 0, "conduction_spin_splitting_coefficient_α_eV_Å": 0}, "structure": {"cell": {"a": 13.924, "b": 4.378, "c": 9.708, "beta": 98.33}, "sites": [["K", "4i", 0.1514, 0, 0.1618], ["Mg", "4i", 0.1816, 0, 0.5705], ["In", "4i", 0.4471, 0, 0.3085], ["As", "4i", 0.1271, 0, 0.8209], ["As", "4i", 0.3712, 0, 0.5683]], "relaxed_in": "r²SCAN+rVV10", "starting_structure": "a calculated one from the Alexandria database"}, "ground_state": {"method": "r²SCAN+rVV10", "program": "dft", "energy_above_hull_meV_per_atom": 72, "magnetic_order": "none"}, "notes_on_the_results": {"notes": ["Without the coupling, neither edge is a threefold level that lies clear of the other bands, so no split-off energy is given.", "The remaining notes are on the crystal's structure and ground state.", "The crystal lies 72 meV per atom above another structure of this formula, one from our own calculations in space group P2/m.", "At its size, the gap in r²SCAN+rVV10 is typically 20 to 40% too narrow, by our tests, and can be under half the real one."]}, "run_times": {"this_property": ["r²SCAN single point, 2 runs (10 atoms): 13 s (36 k-points) and 29 s (144 k-points) on 4 vCPUs (Intel Xeon).", "r²SCAN single point with band energies (10 atoms, 36 k-points, bands at 85 k-points): 9 s on 16 vCPUs (Intel Xeon).", "r²SCAN single point with band energies, 4 runs (10 atoms, 36 k-points): from 19 s (bands at 15 k-points) to 25 s (bands at 31 k-points) on 4 vCPUs (Intel Xeon), summing to 86 s.", "r²SCAN+SOC single point with band energies (10 atoms, 36 k-points, with a search for the band edges over many further k-points): 20 s on 16 vCPUs (Intel Xeon).", "Together these used 16 vCPU-minutes."]}}